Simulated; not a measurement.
{"formula": "Ca6Sb2PS", "space_group": "P2_1/c", "property": "electric field gradients and quadrupole couplings", "method": {"name": "r²SCAN+rVV10", "program": "dft", "known_error": "In our tests on 74 crystals, none a known magnet or with a U, 83 quadrupole couplings lay typically 10% from the measured ones, but small ones can be far off, and in four salts with nearly degenerate d orbitals Fe's Mössbauer splittings were mostly 1.6 to 3 times too large."}, "notes": ["The gradients are for atoms at rest. Vzz is the tensor's principal value of largest size. A coupling is the size of eQVzz/h, for the isotope's tabulated quadrupole moment Q (Stone, IAEA, INDC(NDS)-0833, 2021). A site's number counts its element's sites in the structure's order.", "Spin–orbit coupling is left out, which can move the gradients at and beside Sb. In our tests it moved some heavy elements' by next to nothing, and Bi's in Bi₂Se₃ by over half.", "The gradients are those of the magnetic state, whose order, uneven filling of the orbitals or slight distortion can give a site a gradient or an asymmetry that the structure's symmetry forbids. Where it makes a site's atoms differ, the largest is given. An NQR line leaves out the hyperfine field of that order, which would split it."], "caution": "Some of these results are doubtful; see the notes after them.", "values": {"sites": {"Ca1": {"Vzz_1e21_V_per_m2": 3.15, "asymmetry": 0.82, "isotope": "43Ca", "quadrupole_coupling_size_MHz": 3.11, "highest_NQR_line_MHz": 0.618}, "Ca2": {"Vzz_1e21_V_per_m2": -3.52, "asymmetry": 0.09, "isotope": "43Ca", "quadrupole_coupling_size_MHz": 3.48, "highest_NQR_line_MHz": 0.744}, "Ca3": {"Vzz_1e21_V_per_m2": -2.77, "asymmetry": 0.33, "isotope": "43Ca", "quadrupole_coupling_size_MHz": 2.73, "highest_NQR_line_MHz": 0.578}, "Sb": {"Vzz_1e21_V_per_m2": -6.22, "asymmetry": 0.52, "Vzz_axis": "towards a neighbouring Ca", "isotope": "121Sb", "quadrupole_coupling_size_MHz": 81.7, "highest_NQR_line_MHz": 23.4}, "P": {"Vzz_1e21_V_per_m2": -2.27, "asymmetry": 0.81}, "S": {"Vzz_1e21_V_per_m2": -2.22, "asymmetry": 0.86, "isotope": "33S", "quadrupole_coupling_size_MHz": 3.72, "highest_NQR_line_MHz": 2.08}}}, "structure": {"cell": {"a": 7.128, "b": 8, "c": 12.55, "beta": 124.53}, "sites": [["Ca", "4e", 0.1271, 0.0448, 0.2492], ["Ca", "4e", 0.2375, 0.6943, 0.058], ["Ca", "4e", 0.3786, 0.1875, 0.0596], ["Sb", "4e", 0.285, 0.091, 0.7476], ["P", "2a", 0, 0, 0], ["S", "2d", 0.5, 0, 0.5]], "relaxed_in": "r²SCAN+rVV10", "starting_structure": "a calculated one from the Alexandria database"}, "ground_state": {"method": "r²SCAN+rVV10", "program": "dft", "energy_above_hull_meV_per_atom": 110, "magnetic_order": "ferromagnetic", "kind_of_order_is_decided_in_this_method": false}, "notes_on_the_results": {"notes": ["By Löwdin's projections, Sb's p orbital along the axis of Vzz holds 1.44 electrons, and the two across it 1.42 each on average. These counts move charge from anions to cations, so they compare only between sites with like neighbours, and to about 0.03 electron. In our tests an imbalance of under 0.2 electron followed the gradient poorly.", "At Ca1, Ca2, Ca3, P and S, a coarser mesh of k-points may change the gradient by up to a quarter, or by 0.04 × 10²¹ V/m² where it is small.", "Where the asymmetry is near 1, Vzz's sign and axis say little.", "The remaining notes are on the crystal's structure and ground state.", "DFT often gives a metal weak moments that the real one lacks, so this one's may not be real."]}, "run_times": {"this_property": ["r²SCAN+rVV10 single point with electric field gradients, 2 runs (20 atoms, spin-polarised): 2.6 min (160 k-points) and 3.9 min (336 k-points) on 16 vCPUs (Intel Xeon).", "r²SCAN+rVV10 single point (20 atoms, 160 k-points, spin-polarised): 3.1 min on 16 vCPUs (Intel Xeon).", "Together these used 2.6 vCPU-hours."]}}